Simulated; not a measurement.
{"series": "Core levels after adsorption of BF3 on monoclinic ZrO₂(-111)", "what_changes": "how the surface is ended", "about": "These values are gathered from the members' own records, and the series may have further members that aren't given here. A pair of members is compared in the methods that have both. The methods disagree on it if two put it in opposite orders, each by more than any stated margin, and it's otherwise too close to tell if one is within that margin. Signs are counted likewise. A percentage is null where the mean size is within the margin. Agreement between methods doesn't show that they're right.", "quantities": [{"quantity": "B 1s binding energy from the clean face's vacuum level, in eV", "methods_and_checks": ["Plane-wave PAW DFT in VASP 6.6.1, as the difference of total energies with and without a core hole, corrected on a surface for the hole's periodic images. Each functional takes the same structure, which r²SCAN+rVV10 in our DFT code relaxed, mostly from a learned potential's proposal. Each element's binding energies are tied to one measured line, so the functionals' agreement on their size shows little, and it's their changes between members that test them. The runs have a frozen core, and on our test molecules r²SCAN's 2p shifts of Al, Si, P and S were on average 6 to 7% larger than all-electron PySCF's, by up to 0.6 eV, and some metals' were off by as large a share or more. A small shift whose initial- and final-state parts nearly cancel can be off by a larger one. A member with unlike atoms of an element gives the sort that its note names. Unless the quantity names an element, that atom can be of another element from one member to the next, as the one that binds comes first. Outside metals each face has its own zero, its vacuum level, so a change of binding energy between faces includes that of their potentials, and spectra wouldn't show it as it stands. Members can differ in their site and coverage, and their own records have the known errors."], "members": [{"member": "bare monoclinic ZrO₂(-111)", "note": "1s of B in BF3, bonded to 3 F, and to O of the surface; its sort is unchecked against measurements", "r²SCAN": 198.98, "HSE06": 198.91, "PBEsol": 198.89}, {"member": "hydroxylated monoclinic ZrO₂(-111), with 4.5 bridging OH per nm²", "note": "1s of B in BF3, bonded to 3 F, and to O of the surface; its sort is unchecked against measurements", "r²SCAN": 199.07, "HSE06": 199.0, "PBEsol": 198.96}], "agreement": {"margin": 0.1, "all methods": {"on_each_member's_sign": {"agree": 2, "disagree": 0}, "on_each_pair's_order": {"agree": 0, "disagree": 0, "too_close_to_tell": 1}}, "HSE06 against r²SCAN": {"on_each_member's_sign": {"agree": 2, "disagree": 0}, "on_each_pair's_order": {"agree": 0, "disagree": 0, "too_close_to_tell": 1}, "mean_difference": -0.07, "mean_absolute_difference_as_percent_of_the_mean_size": 0.0, "mean_absolute_difference_in_changes_between_members_as_percent_of_their_mean_size": null}, "PBEsol against r²SCAN": {"on_each_member's_sign": {"agree": 2, "disagree": 0}, "on_each_pair's_order": {"agree": 0, "disagree": 0, "too_close_to_tell": 1}, "mean_difference": -0.1, "mean_absolute_difference_as_percent_of_the_mean_size": 0.1, "mean_absolute_difference_in_changes_between_members_as_percent_of_their_mean_size": null}}}, {"quantity": "shift from free BF3's B bonded to 3 F, in eV", "methods_and_checks": ["Plane-wave PAW DFT in VASP 6.6.1, as the difference of total energies with and without a core hole, corrected on a surface for the hole's periodic images. Each functional takes the same structure, which r²SCAN+rVV10 in our DFT code relaxed, mostly from a learned potential's proposal. Each element's binding energies are tied to one measured line, so the functionals' agreement on their size shows little, and it's their changes between members that test them. The runs have a frozen core, and on our test molecules r²SCAN's 2p shifts of Al, Si, P and S were on average 6 to 7% larger than all-electron PySCF's, by up to 0.6 eV, and some metals' were off by as large a share or more. A small shift whose initial- and final-state parts nearly cancel can be off by a larger one. A member with unlike atoms of an element gives the sort that its note names. Unless the quantity names an element, that atom can be of another element from one member to the next, as the one that binds comes first. Outside metals each face has its own zero, its vacuum level, so a change of binding energy between faces includes that of their potentials, and spectra wouldn't show it as it stands. Members can differ in their site and coverage, and their own records have the known errors."], "members": [{"member": "bare monoclinic ZrO₂(-111)", "note": "1s of B in BF3, bonded to 3 F, and to O of the surface; counted from free BF3's B bonded to 3 F; its sort is unchecked against measurements", "r²SCAN": -3.93, "HSE06": -3.95, "PBEsol": -3.86}, {"member": "hydroxylated monoclinic ZrO₂(-111), with 4.5 bridging OH per nm²", "note": "1s of B in BF3, bonded to 3 F, and to O of the surface; counted from free BF3's B bonded to 3 F; its sort is unchecked against measurements", "r²SCAN": -3.84, "HSE06": -3.86, "PBEsol": -3.78}], "agreement": {"margin": 0.1, "all methods": {"on_each_member's_sign": {"agree": 2, "disagree": 0}, "on_each_pair's_order": {"agree": 0, "disagree": 0, "too_close_to_tell": 1}}, "HSE06 against r²SCAN": {"on_each_member's_sign": {"agree": 2, "disagree": 0}, "on_each_pair's_order": {"agree": 0, "disagree": 0, "too_close_to_tell": 1}, "mean_difference": -0.02, "mean_absolute_difference_as_percent_of_the_mean_size": 0.5, "mean_absolute_difference_in_changes_between_members_as_percent_of_their_mean_size": null}, "PBEsol against r²SCAN": {"on_each_member's_sign": {"agree": 2, "disagree": 0}, "on_each_pair's_order": {"agree": 0, "disagree": 0, "too_close_to_tell": 1}, "mean_difference": 0.065, "mean_absolute_difference_as_percent_of_the_mean_size": 1.7, "mean_absolute_difference_in_changes_between_members_as_percent_of_their_mean_size": null}}}, {"quantity": "F 1s binding energy from the clean face's vacuum level, in eV", "methods_and_checks": ["Plane-wave PAW DFT in VASP 6.6.1, as the difference of total energies with and without a core hole, corrected on a surface for the hole's periodic images. Each functional takes the same structure, which r²SCAN+rVV10 in our DFT code relaxed, mostly from a learned potential's proposal. Each element's binding energies are tied to one measured line, so the functionals' agreement on their size shows little, and it's their changes between members that test them. The runs have a frozen core, and on our test molecules r²SCAN's 2p shifts of Al, Si, P and S were on average 6 to 7% larger than all-electron PySCF's, by up to 0.6 eV, and some metals' were off by as large a share or more. A small shift whose initial- and final-state parts nearly cancel can be off by a larger one. A member with unlike atoms of an element gives the sort that its note names. Unless the quantity names an element, that atom can be of another element from one member to the next, as the one that binds comes first. Outside metals each face has its own zero, its vacuum level, so a change of binding energy between faces includes that of their potentials, and spectra wouldn't show it as it stands. Members can differ in their site and coverage, and their own records have the known errors."], "members": [{"member": "bare monoclinic ZrO₂(-111)", "note": "1s of F in BF3, bonded to B, and to Zr of the surface; its sort is unchecked against measurements", "r²SCAN": 691.15, "HSE06": 691.12, "PBEsol": 691.14}, {"member": "hydroxylated monoclinic ZrO₂(-111), with 4.5 bridging OH per nm²", "note": "1s of F in BF3, bonded to B, and to Zr of the surface; its sort is unchecked against measurements", "r²SCAN": 691.12, "HSE06": 691.08, "PBEsol": 691.07}], "agreement": {"margin": 0.1, "all methods": {"on_each_member's_sign": {"agree": 2, "disagree": 0}, "on_each_pair's_order": {"agree": 0, "disagree": 0, "too_close_to_tell": 1}}, "HSE06 against r²SCAN": {"on_each_member's_sign": {"agree": 2, "disagree": 0}, "on_each_pair's_order": {"agree": 0, "disagree": 0, "too_close_to_tell": 1}, "mean_difference": -0.035, "mean_absolute_difference_as_percent_of_the_mean_size": 0.0, "mean_absolute_difference_in_changes_between_members_as_percent_of_their_mean_size": null}, "PBEsol against r²SCAN": {"on_each_member's_sign": {"agree": 2, "disagree": 0}, "on_each_pair's_order": {"agree": 0, "disagree": 0, "too_close_to_tell": 1}, "mean_difference": -0.03, "mean_absolute_difference_as_percent_of_the_mean_size": 0.0, "mean_absolute_difference_in_changes_between_members_as_percent_of_their_mean_size": null}}}, {"quantity": "shift from free BF3's F bonded to B, in eV", "methods_and_checks": ["Plane-wave PAW DFT in VASP 6.6.1, as the difference of total energies with and without a core hole, corrected on a surface for the hole's periodic images. Each functional takes the same structure, which r²SCAN+rVV10 in our DFT code relaxed, mostly from a learned potential's proposal. Each element's binding energies are tied to one measured line, so the functionals' agreement on their size shows little, and it's their changes between members that test them. The runs have a frozen core, and on our test molecules r²SCAN's 2p shifts of Al, Si, P and S were on average 6 to 7% larger than all-electron PySCF's, by up to 0.6 eV, and some metals' were off by as large a share or more. A small shift whose initial- and final-state parts nearly cancel can be off by a larger one. A member with unlike atoms of an element gives the sort that its note names. Unless the quantity names an element, that atom can be of another element from one member to the next, as the one that binds comes first. Outside metals each face has its own zero, its vacuum level, so a change of binding energy between faces includes that of their potentials, and spectra wouldn't show it as it stands. Members can differ in their site and coverage, and their own records have the known errors."], "members": [{"member": "bare monoclinic ZrO₂(-111)", "note": "1s of F in BF3, bonded to B, and to Zr of the surface; counted from free BF3's F bonded to B; its sort is unchecked against measurements", "r²SCAN": -3.66, "HSE06": -3.69, "PBEsol": -3.65}, {"member": "hydroxylated monoclinic ZrO₂(-111), with 4.5 bridging OH per nm²", "note": "1s of F in BF3, bonded to B, and to Zr of the surface; counted from free BF3's F bonded to B; its sort is unchecked against measurements", "r²SCAN": -3.68, "HSE06": -3.73, "PBEsol": -3.71}], "agreement": {"margin": 0.1, "all methods": {"on_each_member's_sign": {"agree": 2, "disagree": 0}, "on_each_pair's_order": {"agree": 0, "disagree": 0, "too_close_to_tell": 1}}, "HSE06 against r²SCAN": {"on_each_member's_sign": {"agree": 2, "disagree": 0}, "on_each_pair's_order": {"agree": 0, "disagree": 0, "too_close_to_tell": 1}, "mean_difference": -0.04, "mean_absolute_difference_as_percent_of_the_mean_size": 1.1, "mean_absolute_difference_in_changes_between_members_as_percent_of_their_mean_size": null}, "PBEsol against r²SCAN": {"on_each_member's_sign": {"agree": 2, "disagree": 0}, "on_each_pair's_order": {"agree": 0, "disagree": 0, "too_close_to_tell": 1}, "mean_difference": -0.01, "mean_absolute_difference_as_percent_of_the_mean_size": 0.5, "mean_absolute_difference_in_changes_between_members_as_percent_of_their_mean_size": null}}}, {"quantity": "shift from the substrate's own line, of a surface atom that the species has changed, in eV", "methods_and_checks": ["Plane-wave PAW DFT in VASP 6.6.1, as the difference of total energies with and without a core hole, corrected on a surface for the hole's periodic images. Each functional takes the same structure, which r²SCAN+rVV10 in our DFT code relaxed, mostly from a learned potential's proposal. Each element's binding energies are tied to one measured line, so the functionals' agreement on their size shows little, and it's their changes between members that test them. The runs have a frozen core, and on our test molecules r²SCAN's 2p shifts of Al, Si, P and S were on average 6 to 7% larger than all-electron PySCF's, by up to 0.6 eV, and some metals' were off by as large a share or more. A small shift whose initial- and final-state parts nearly cancel can be off by a larger one. A member with unlike atoms of an element gives the sort that its note names. Unless the quantity names an element, that atom can be of another element from one member to the next, as the one that binds comes first. Outside metals each face has its own zero, its vacuum level, so a change of binding energy between faces includes that of their potentials, and spectra wouldn't show it as it stands. Members can differ in their site and coverage, and their own records have the known errors."], "members": [{"member": "bare monoclinic ZrO₂(-111)", "note": "3d5/2 of surface Zr bonded to 6 O, and to F of the species; its sort is unchecked against measurements", "r²SCAN": 0.2, "HSE06": 0.23, "PBEsol": 0.19}, {"member": "hydroxylated monoclinic ZrO₂(-111), with 4.5 bridging OH per nm²", "note": "3d5/2 of surface Zr bonded to 6 O, and to F of the species; its sort is unchecked against measurements", "r²SCAN": 0.26, "HSE06": 0.28, "PBEsol": 0.25}], "agreement": {"margin": 0.1, "all methods": {"on_each_member's_sign": {"agree": 2, "disagree": 0}, "on_each_pair's_order": {"agree": 0, "disagree": 0, "too_close_to_tell": 1}}, "HSE06 against r²SCAN": {"on_each_member's_sign": {"agree": 2, "disagree": 0}, "on_each_pair's_order": {"agree": 0, "disagree": 0, "too_close_to_tell": 1}, "mean_difference": 0.025, "mean_absolute_difference_as_percent_of_the_mean_size": 10.9, "mean_absolute_difference_in_changes_between_members_as_percent_of_their_mean_size": null}, "PBEsol against r²SCAN": {"on_each_member's_sign": {"agree": 2, "disagree": 0}, "on_each_pair's_order": {"agree": 0, "disagree": 0, "too_close_to_tell": 1}, "mean_difference": -0.01, "mean_absolute_difference_as_percent_of_the_mean_size": 4.3, "mean_absolute_difference_in_changes_between_members_as_percent_of_their_mean_size": null}}}]}